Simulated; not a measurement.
{"formula": "NiCu2", "space_group": "Pnma", "property": "relaxed structure and formation energy", "method": {"name": "r²SCAN", "program": "dft", "known_error": "On alloys and other crystals with few anions or none in our tests, it missed measured formation enthalpies by 0.05 eV per atom and volumes by 1.5% on average. Its competing phases and elements may have used any of our builds. Put on one zero, their energies agreed within 0.13 meV per atom in nine of ten, but about one magnetic run in fifty ended in another state."}, "notes": ["A learned potential took the relaxation's first steps, and DFT finished it. No distortion of lower symmetry was looked for, except any that an order of spins or orbitals brings, so the crystal may be unstable against one.", "The hull is built from a list of measured and predicted phases of these elements, in the same method. Most of those were relaxed by a learned potential and then loosely by DFT, which in a few left the potential's cell as it was.", "In our tests the cohesive energies of 22 transition metals missed by 0.4 eV per atom on average, and a compound carries its elements' errors in proportion.", "The states at the Fermi level are averaged over about 0.1 eV.", "A label such as Cu1 counts that element's sites, in the structure's order.", "The formation energy is relative to ferromagnetic fcc Ni and fcc Cu."], "caution": "Some of these results are doubtful; see the notes after them.", "structure": {"cell": {"a": 4.988, "b": 3.553, "c": 7.47}, "sites": [["Ni", "4c", 0.1237, 0.25, 0.0811], ["Cu", "4c", 0.1229, 0.25, 0.7512], ["Cu", "4c", 0.1258, 0.25, 0.416]], "relaxed_in": "r²SCAN", "before_relaxation": {"source": "a calculated one from the Alexandria database", "space_group": "Pnma", "cell": {"a": 5.053, "b": 3.601, "c": 7.574}, "sites": [["Ni", "4c", 0.1233, 0.25, 0.0814], ["Cu", "4c", 0.1235, 0.25, 0.7511], ["Cu", "4c", 0.1261, 0.25, 0.4161]]}}, "values": {"formation_energy_eV_per_atom": 0.039, "energy_above_hull_meV_per_atom": 39, "cohesive_energy_eV_per_atom": 4.11, "band_gap_eV": 0.0, "states_at_fermi_level_per_eV_per_atom": 0.51, "unenhanced_sommerfeld_coefficient_mJ_per_K2_per_mol_of_atoms": 1.2, "density_g_per_cm3": 9.32, "volume_Å3_per_atom": 11.03, "magnetic_order": "none", "dimensions_of_bonding": 3, "is_polar": false, "nearest_neighbours_Å": {"Ni–Cu": 2.46}, "neighbours": {"Ni": "10 Cu at 2.46 to 2.52 Å and 2 Ni at 2.48 Å [cuboctahedron]", "Cu1": "5 Ni (1 at 2.46, 2 at 2.50 and 2 at 2.52 Å) and 7 Cu (2 at 2.49 and 5 at 2.50 Å) [cuboctahedron]", "Cu2": "5 Ni (1 at 2.48 and 4 at 2.50 Å) and 7 Cu (5 at 2.50 and 2 at 2.51 Å) [cuboctahedron]"}, "lowest_mixture_of_other_formulas": [{"formula": "Cu", "share_of_atoms": 0.667}, {"formula": "Ni", "share_of_atoms": 0.333}], "energy_above_that_mixture_meV_per_atom": 39}, "notes_on_the_results": {"notes": ["Another structure of this formula, one from Alexandria in space group P-3m1, lies 18 meV per atom below the crystal. That structure has a formation energy of 0.021 eV per atom and 11.0 Å³ per atom, and is listed with 3 atoms in its primitive cell. On its own mesh of k-points, that structure's gap is zero in r²SCAN.", "No lower state came from starting with parallel or opposed spins."]}, "run_times": {"relaxation_and_ground_state": ["The learned potential PET-OMat, first guess at the structure, which DFT may not use (12 atoms): 10 s on 4 vCPUs (AMD EPYC).", "r²SCAN single point, 8 runs (12 atoms): from 7 s (240 k-points, light settings) to 19 s (240 k-points, spin-polarised, light settings) on 4 vCPUs (AMD EPYC), summing to 1.8 min.", "r²SCAN single point, 4 runs: from 8 s (12 atoms, 700 k-points) to 67 s (24 atoms, 128 k-points, spin-polarised, light settings) on 16 vCPUs, summing to 2.3 min.", "r²SCAN relaxation (12 atoms, 288 k-points, 7 steps): 13 s on 16 vCPUs (Intel Xeon).", "r²SCAN single point with band energies (12 atoms, 336 k-points, bands at 293 k-points): 17 s on 16 vCPUs (AMD EPYC).", "Together these used 52 vCPU-minutes."]}}